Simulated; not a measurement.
{"material": "ZrO2 with Ba on 6.25% of the cation sites and compensating vacancies on 3.12% of the O sites, stress-free", "series": ["Fluorite oxides with 2 Ba on cation sites and 2 anion vacancies, in a cell of 32 formula units, stress-free: the host changes", "ZrO2 with 2 X on cation sites and 2 anion vacancies, in a cell of 32 formula units, stress-free: the element X changes", "ZrO2 with n Ba on cation sites and n anion vacancies, in a cell of 32 formula units, stress-free: the number n changes"], "method": "Plane-wave PAW DFT in our DFT code, with static nuclei, in a neutral periodic cell of 32 formula units, Zr30Ba2O62. Structures were searched with the learned potential PET-MAD, which also proposed the steps, and relaxed on r²SCAN+rVV10's forces at the k-point (¼, ¼, ¼). Values in r²SCAN, PBEsol and LDA are each relaxed again in that functional, on its own lattice, and HSE06's are single points on the r²SCAN+rVV10 structures. Energies, gaps and charges are taken on four k-points that include Γ, after a search for lower electronic states, which also tries spin in the main method, and in the others if the gap is narrow. A gap is between the last filled and the first empty level there, a defect's included. The smooth cutoff is centred at 570 eV, or 510 eV in HSE06. The cell's edges are free and its angles held. The polar phase's long axis is a, its polar and spacer layers alternate along b, and its polar axis is c. Space groups are those of the pure oxides. The starting state was tested for a plateau by relaxing its atoms further, towards 0.001 eV/Å, and then its cell if they moved, and any fall of over 0.5 meV per formula unit was kept. The reversed states and any minimum on a route weren't tested so. The cations are in one fixed quasi-random arrangement. Coordinations are Hoppe's effective ones, with their weighted bond lengths. The dopants' and vacancies' sites aren't searched again in the reversed state, so it can differ in energy. Uniform reversal is a climbing elastic band on which the rows of anions along c are held in step, as is the ions' net shift along a and b. The atoms are otherwise free. A barrier is its top over the starting state. That top wasn't tested for a second unstable direction, so a lower way may lie beside it. The polarisation is half the charge that a reversal moves along c, by Berry phases. Those phases, and the images' and the reversed state's energies, are at (¼, ¼, ¼). The steepest slope is the field along c at which the band's own path would run downhill throughout. Nothing is relaxed in a field, so it only estimates the intrinsic coercive field. Real films switch by nuclei and moving walls, at lower fields. The free path holds no atoms, and its barrier depends on the cell's size. It was searched with PET-MAD, on which its way between the saddles rests. The other methods have only the saddle that is highest in the main one.", "known_errors": ["The checks against measurements give mean differences, for r²SCAN+rVV10 unless another method is named. Our marks were set beforehand. A value's is in brackets, and changes between compositions or stresses have to be within 50% of their size, with 80% going the right way.", "The polarisation by the tetragonal route, against spontaneous ones inferred from Y-doped HfO2 films: 12% off on 3 values (mark 20%). This met our marks.", "That polarisation, against √3 times the remanent one of (111) HfO2 films with Ce, Y or Zr: 2.1 times as large on 5 values (mark 20%); the changes are 46% off; 2 of 2 go the right way. This missed our marks. A remanent value counts only the part of a film that is polar and switches.", "The steepest slope of a uniform reversal's energy against its polarisation, on the route where it's least, against the coercive fields along c of (111) HfO2 films with Ce, Y or Zr: 7.7 times as large on 5 values (mark 50%). This missed our marks. Films switch by nuclei and moving walls.", "Barriers have no measured values. Other dopants weren't checked, nor the effects of vacancies or strain.", "VASP's r²SCAN+rVV10 differs by 4% on 22 barriers (of 74 meV per formula unit on average).", "In undoped crystals, on 24 barriers (of 106 meV per formula unit on average), the differences from the RPA are 5% for r²SCAN+rVV10, 7% for r²SCAN, 5% for PBEsol, 9% for LDA and 12% for HSE06.", "The free path is searched twice, the second time harder, and the lower sound one is kept. ", "Our DFT code warns that the Berry phases' mesh is coarse, but 2×2×4 k-points changed 15 polarisations by 0.3% at most.", "Another quasi-random arrangement of the dopants changed 48 uniform barriers by 11% on average, and 37 meV per formula unit at most."], "starting_state": {"r²SCAN+rVV10": {"a_b_c_A": [5.315, 5.056, 5.144], "volume_per_cation_site_A3": 34.56, "by_element": {"Ba": {"coordination": 6.8, "bond_A": 2.612, "bader_charge_e": 1.54}, "Zr": {"coordination": 6.5, "bond_A": 2.14, "bader_charge_e": 2.68}, "O": {"coordination": 3.2, "bond_A": 2.14, "bader_charge_e": -1.34}}, "mean_anion_shifts_from_fluorite_A": {"tetragonal_along_a": 0.359, "polar_along_c": 0.295, "antipolar_along_c": 0.295}}, "gap_eV": {"r²SCAN+rVV10": 4.15, "HSE06": 5.21}}, "uniform_reversal": {"by the tetragonal structure": {"motion": "The threefold oxygens go back through their fluorite sites, and the same layers end polar.", "no_band_to_a_reversed_state": "In r²SCAN+rVV10 the reversed state relaxed to a structure nearer to the tetragonal phase. It ended 0.41 Å rms from the pure tetragonal phase, with 7 atoms over 0.7 Å from its sites, and 23% of the way to the antipolar phase.", "r²SCAN+rVV10": {"tetragonal_minimum": "a distorted one, in which only 27% of the Hf and Zr that could have eight bonds keep them", "anions'_mean_travel_against_the_cations_A": 0.25, "effective_charge_of_an_anion_over_that_travel_e": -1.97, "images": {"charge_switched_uC_per_cm2": [0.0, 6.0, 13.4, 22.4, 28.0, 38.7, 44.4], "energy_meV_per_formula_unit": [0.0, 8.7, 21.7, 32.0, 33.3, 22.8, 13.1], "largest_force_left_eV_per_A": 0.05}}, "top": {"r²SCAN+rVV10": {"a_b_c_A": [5.271, 5.125, 5.162], "volume_per_cation_site_A3": 34.86, "by_element": {"Ba": {"coordination": 7.8, "bond_A": 2.632, "bader_charge_e": 1.55}, "Zr": {"coordination": 6.3, "bond_A": 2.133, "bader_charge_e": 2.68}, "O": {"coordination": 3.1, "bond_A": 2.137, "bader_charge_e": -1.35}}, "mean_anion_shifts_from_fluorite_A": {"tetragonal_along_a": 0.271, "polar_along_c": 0.132, "antipolar_along_c": 0.119}}, "gap_eV": {"r²SCAN+rVV10": 4.01, "HSE06": 5.1}}}, "with the layers changing roles": {"motion": "The spacer layers turn polar as the polar ones turn into spacers. Halfway is the Pbcn structure, or the tetragonal one where the antipolar shift vanishes.", "no_band_to_a_reversed_state": "In r²SCAN+rVV10 the reversed state relaxed to a structure nearer to the tetragonal phase. It ended 0.41 Å rms from the pure tetragonal phase, with 7 atoms over 0.7 Å from its sites, and 23% of the way to the antipolar phase."}, "across the cation planes": {"motion": "The threefold oxygens go on through a plane of cations, by the Pbcm structure. That moves charge the opposite way to the other two routes.", "barrier_meV_per_formula_unit": {"r²SCAN+rVV10": 112.9, "r²SCAN": 121.4, "PBEsol": 114.6, "LDA": 113.9, "HSE06": 136.2}, "polarisation_uC_per_cm2": {"r²SCAN+rVV10": 59.8, "r²SCAN": 61.6, "PBEsol": 60.4, "LDA": 59.9}, "steepest_slope_as_a_field_there_and_back_MV_per_cm": {"r²SCAN+rVV10": [14.5, 14.4], "r²SCAN": [14.9, 14.9], "PBEsol": [14.9, 14.8], "LDA": [15.4, 15.4]}, "reversed_state's_energy_meV_per_formula_unit": {"r²SCAN+rVV10": 0.1, "r²SCAN": 0.1, "PBEsol": 0.1, "LDA": 0.1}, "r²SCAN+rVV10": {"anions'_mean_travel_against_the_cations_A": 0.655, "effective_charge_of_an_anion_over_that_travel_e": -2.03, "images": {"charge_switched_uC_per_cm2": [0.0, 7.7, 17.9, 30.0, 44.0, 59.6, 75.7, 89.9, 102.0, 112.0, 119.6], "energy_meV_per_formula_unit": [0.0, 6.6, 31.6, 68.7, 100.7, 112.9, 100.0, 66.8, 29.7, 6.0, 0.1], "largest_force_left_eV_per_A": 0.03}}, "top": {"r²SCAN+rVV10": {"a_b_c_A": [5.341, 5.004, 5.089], "volume_per_cation_site_A3": 34.0, "by_element": {"Ba": {"coordination": 7.2, "bond_A": 2.639, "bader_charge_e": 1.53}, "Zr": {"coordination": 6.0, "bond_A": 2.125, "bader_charge_e": 2.66}, "O": {"coordination": 3.0, "bond_A": 2.118, "bader_charge_e": -1.34}}, "mean_anion_shifts_from_fluorite_A": {"tetragonal_along_a": 0.347, "polar_along_c": 0.615, "antipolar_along_c": 0.615}}, "gap_eV": {"r²SCAN+rVV10": 3.85, "HSE06": 4.92}}}}, "lowest_free_path_found": {"search": "PET-MAD relaxed 2 paths, towards 1 reversed state. The one that was kept, by its r²SCAN+rVV10 top, began as the route across the cation planes, taken by single rows of oxygen. It has 6 high summits in PET-MAD, of which r²SCAN+rVV10 refined 2.", "barrier_meV_per_formula_unit": {"r²SCAN+rVV10": 21.2, "r²SCAN": 26.3, "PBEsol": 23.2, "LDA": 21.4, "HSE06": 31.6}, "PET-MAD": {"deepest_well_on_the_way_under_both_polar_states_meV_per_formula_unit": 20}, "r²SCAN+rVV10": {"barrier_eV_per_cell": 0.68, "barrier_over_the_lowest_uniform_one": 0.19, "rows_of_oxygen_at_the_top": {"under a fifth of the way": 4, "on their way": 3, "over four fifths of the way": 1}}, "top": {"r²SCAN+rVV10": {"a_b_c_A": [5.3, 5.019, 5.144], "volume_per_cation_site_A3": 34.21, "by_element": {"Ba": {"coordination": 7.2, "bond_A": 2.633, "bader_charge_e": 1.53}, "Zr": {"coordination": 6.4, "bond_A": 2.139, "bader_charge_e": 2.67}, "O": {"coordination": 3.2, "bond_A": 2.138, "bader_charge_e": -1.34}}, "mean_anion_shifts_from_fluorite_A": {"tetragonal_along_a": 0.349, "polar_along_c": 0.502, "antipolar_along_c": 0.505}}, "gap_eV": {"r²SCAN+rVV10": 4.16, "HSE06": 5.26}}}, "changes": {"from": "ZrO2, stress-free", "the barrier to uniform reversal across the cation planes, in meV per formula unit": {"r²SCAN+rVV10": -16.2, "r²SCAN": -21.0, "PBEsol": -20.2, "LDA": -16.8, "HSE06": -27.6, "methods_agree_on_the_sign": "yes"}, "the barrier on the lowest free path found, in meV per formula unit": {"r²SCAN+rVV10": -21.0, "r²SCAN": -14.5, "PBEsol": -18.4, "LDA": -16.9, "HSE06": -9.3, "methods_agree_on_the_sign": "yes", "note": "The two paths lead to different reversed states, by different routes, which the methods can rank differently. The two paths differ in kind, as only one has its rows in step at its top."}, "the polarisation that reverses across the cation planes, in μC/cm²": {"r²SCAN+rVV10": -6.7, "r²SCAN": -6.2, "PBEsol": -5.8, "LDA": -6.2, "methods_agree_on_the_sign": "yes"}}, "r²SCAN+rVV10_structure_at_the_top_across_the_cation_planes": {"cell_A": [[10.682, 0.0, 0.0], [0.0, 10.008, 0.0], [0.0, 0.0, 10.178]], "fractional_positions": {"Ba": "0.9949 0.9715 0.9830; 0.2548 0.4716 0.2251", "Zr": "0.0176 0.0078 0.4810; 0.9802 0.2451 0.2434; 0.9817 0.2423 0.7271; 0.0138 0.5230 0.9716; 0.0201 0.5082 0.4756; 0.9951 0.7334 0.2388; 0.9844 0.7364 0.7112; 0.2361 0.0230 0.2363; 0.2298 0.0082 0.7325; 0.2547 0.2335 0.9692; 0.2655 0.2364 0.4970; 0.2323 0.5078 0.7271; 0.2696 0.7452 0.9648; 0.2681 0.7424 0.4810; 0.5127 0.0173 0.9773; 0.5206 0.0108 0.4788; 0.4988 0.2404 0.2300; 0.4888 0.2337 0.7227; 0.5097 0.5185 0.9865; 0.5130 0.5179 0.4795; 0.4838 0.7456 0.2351; 0.4823 0.7482 0.7302; 0.7402 0.0183 0.2216; 0.7369 0.0179 0.7287; 0.7659 0.2456 0.9730; 0.7675 0.2483 0.4780; 0.7372 0.5173 0.2309; 0.7293 0.5108 0.7293; 0.7512 0.7404 0.9782; 0.7610 0.7337 0.4853", "O": "0.1367 0.1775 0.1157; 0.1308 0.1611 0.3590; 0.1207 0.1464 0.6052; 0.1245 0.1567 0.8447; 0.0303 0.4329 0.2512; 0.1914 0.4193 0.4897; 0.0522 0.4289 0.7184; 0.1867 0.4245 0.9501; 0.1131 0.6772 0.0925; 0.1254 0.6567 0.3635; 0.1292 0.6463 0.6029; 0.1191 0.6612 0.8491; 0.0631 0.9244 0.2578; 0.1977 0.9289 0.4898; 0.0585 0.9194 0.7184; 0.2195 0.9330 0.9573; 0.3775 0.1059 0.1057; 0.3746 0.1149 0.3517; 0.3795 0.0970 0.6029; 0.3789 0.1128 0.8519; 0.4324 0.3383 0.4417; 0.3110 0.3238 0.7075; 0.4181 0.3446 0.0325; 0.3849 0.6334 0.0972; 0.3884 0.6187 0.3615; 0.3753 0.5998 0.6061; 0.3736 0.5949 0.8529; 0.3150 0.8434 0.2460; 0.4468 0.8308 0.4941; 0.3039 0.8221 0.7290; 0.4531 0.8325 0.9470; 0.6251 0.1563 0.1050; 0.6279 0.1509 0.3545; 0.6253 0.1538 0.5999; 0.6193 0.1548 0.8556; 0.5537 0.4338 0.2279; 0.6882 0.4297 0.4879; 0.5534 0.4204 0.7270; 0.6850 0.4273 0.9760; 0.6248 0.6563 0.1031; 0.6306 0.6548 0.3526; 0.6246 0.6539 0.6082; 0.6220 0.6510 0.8537; 0.5648 0.9273 0.2318; 0.6965 0.9204 0.4808; 0.5617 0.9296 0.7201; 0.6961 0.9339 0.9802; 0.8650 0.1334 0.1110; 0.8762 0.0948 0.3551; 0.8746 0.0997 0.6020; 0.8614 0.1189 0.8465; 0.7967 0.3325 0.2612; 0.9460 0.3220 0.4792; 0.8030 0.3308 0.7135; 0.9349 0.3433 0.9619; 0.8724 0.6056 0.1025; 0.8709 0.6129 0.3561; 0.8703 0.5971 0.6053; 0.8752 0.6147 0.8563; 0.8319 0.8446 0.1749; 0.9388 0.8239 0.5007; 0.8178 0.8386 0.7672"}}, "run_times": ["tighter r²SCAN+rVV10 relaxations of the phases in our DFT code, 12 runs (94 atoms): 65 to 283 s each on 8 vCPUs (Intel Xeon).", "one route's r²SCAN+rVV10 relaxations and elastic bands in our DFT code, with starts and steps from PET-MAD, 3 runs (94 atoms): 457 to 1,348 s each on 4 vCPUs (AMD EPYC).", "a search for paths with PET-MAD, and its r²SCAN+rVV10 saddles in our DFT code (94 atoms): 647 s on 8 vCPUs (AMD EPYC).", "a search for paths with PET-MAD, and its r²SCAN+rVV10 saddles in our DFT code (94 atoms): 773 s on 16 vCPUs (AMD EPYC).", "r²SCAN+rVV10 single points in our DFT code, with a search for lower electronic states and Bader charges (94 atoms): 803 s on 8 vCPUs (AMD EPYC).", "the phases, bands and saddle relaxed again in r²SCAN, in our DFT code, with steps from PET-MAD (94 atoms): 1,007 s on 4 vCPUs (AMD EPYC).", "tighter r²SCAN relaxations of the phases in our DFT code (94 atoms): 322 s on 8 vCPUs (Intel Xeon).", "r²SCAN single points in our DFT code, with a search for lower electronic states (94 atoms): 518 s on 8 vCPUs (AMD EPYC).", "the phases, bands and saddle relaxed again in PBEsol, in our DFT code, with steps from PET-MAD (94 atoms): 561 s on 4 vCPUs (AMD EPYC).", "tighter PBEsol relaxations of the phases in our DFT code (94 atoms): 299 s on 8 vCPUs (Intel Xeon).", "PBEsol single points in our DFT code, with a search for lower electronic states (94 atoms): 92 s on 8 vCPUs (AMD EPYC).", "the phases, bands and saddle relaxed again in LDA, in our DFT code, with steps from PET-MAD (94 atoms): 858 s on 4 vCPUs (AMD EPYC).", "tighter LDA relaxations of the phases in our DFT code (94 atoms): 141 s on 8 vCPUs (Intel Xeon).", "LDA single points in our DFT code, with a search for lower electronic states (94 atoms): 70 s on 8 vCPUs (AMD EPYC).", "HSE06 single points in our DFT code, with a search for lower electronic states (94 atoms): 56 s on one H200.", "r²SCAN+rVV10 single points in our DFT code, with a search for lower electronic states and Berry phases (94 atoms): 580 s on 8 vCPUs (AMD EPYC).", "r²SCAN single points in our DFT code, with a search for lower electronic states and Berry phases (94 atoms): 311 s on 8 vCPUs (AMD EPYC).", "PBEsol single points in our DFT code, with a search for lower electronic states and Berry phases (94 atoms): 91 s on 8 vCPUs (AMD EPYC).", "LDA single points in our DFT code, with a search for lower electronic states and Berry phases (94 atoms): 90 s on 8 vCPUs (AMD EPYC).", "r²SCAN+rVV10 single points in our DFT code, with a search for lower electronic states, 2 runs (94 atoms): 113 to 121 s each on 8 vCPUs (AMD EPYC)."]}